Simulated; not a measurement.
{"formula": "Ca3LaPd2", "space_group": "Pmc2_1", "property": "Bader charges", "method": {"name": "r²SCAN, with Bader's analysis of the density", "program": "our DFT code", "known_error": "In our tests on over 100 crystals, our DFT code's and VASP's mean charges of an element differed by 0.01 e in the median, and by about 0.3 e at most, in perchlorates, where our DFT code's match a calculation with all the electrons."}, "notes": ["Sites are numbered by element in the order of the structure's list, and are given only where an element's atoms differ by 0.05 e or more.", "A Bader charge is not an oxidation state: in a salt it's usually smaller, and in an alloy it also counts how the atoms share the space.", "Our own script averages the atoms' charges, and gives any maximum of the density on a bond between two like atoms of a non-metal or metalloid to those atoms.", "Electrons between the atoms, as in an electride, count as an atom's unless the density has a maximum there."], "structure": {"cell": {"a": 4.598, "b": 9.462, "c": 7.673}, "sites": [["Ca", "2a", 0, 0.0834, 0], ["Ca", "2a", 0, 0.3128, 0.3791], ["Ca", "2b", 0.5, 0.1715, 0.6655], ["La", "2b", 0.5, 0.4173, 0.0377], ["Pd", "2a", 0, 0.369, 0.7732], ["Pd", "2b", 0.5, 0.1475, 0.2579]], "relaxed_in": "r²SCAN", "starting_structure": "a calculated one from the Alexandria database"}, "values": {"mean_charges_e": {"Ca": 1.22, "La": 1.13, "Pd": -2.39}, "charges_of_unlike_sites_e": {"Ca1": 1.25, "Ca2": 1.2, "Ca3": 1.2, "Pd1": -2.33, "Pd2": -2.45}, "mean_basin_volumes_Å3": {"Ca": 16.7, "La": 28.5, "Pd": 44.2}}, "ground_state": {"method": "r²SCAN", "program": "our DFT code", "energy_above_hull_meV_per_atom": 58, "magnetic_order": "none"}, "run_times": {"this_property": ["Our DFT code, r²SCAN single point with Bader charges (12 atoms, 280 k-points): 34 s on 16 vCPUs (Intel Xeon)."]}}